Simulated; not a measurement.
{"formula": "WTe3O12", "space_group": "P-1", "property": "electric field gradients and quadrupole couplings", "method": {"name": "r²SCAN", "program": "dft", "known_error": "In our tests on 74 crystals, 83 quadrupole couplings of various elements lay typically 10% from the measured ones, and within 25% four times in five, though small ones can be far off."}, "notes": ["The gradients are for atoms at rest. Vzz is the tensor's principal value of largest size. A coupling is the size of eQVzz/h, for the isotope's tabulated quadrupole moment Q (Stone, IAEA, INDC(NDS)-0833, 2021). A site's number counts its element's sites in the structure's order.", "Spin–orbit coupling is left out, which can move the gradients at and beside W and Te. In our tests it moved some heavy elements' by next to nothing, and Bi's in Bi₂Se₃ by over half.", "We haven't compared a gradient at W with measurement, so the known error doesn't cover it.", "The remaining notes are on the crystal's structure and ground state.", "The gap in r²SCAN is typically 20 to 30% too narrow, by our tests."], "structure": {"cell": {"a": 4.995, "b": 5.232, "c": 7.232, "alpha": 86.32, "beta": 89.95, "gamma": 89.98}, "sites": [["W", "1a", 0, 0, 0], ["Te", "1b", 0, 0, 0.5], ["Te", "1e", 0.5, 0.5, 0], ["Te", "1h", 0.5, 0.5, 0.5], ["O", "2i", 0.1151, 1.0016, 0.7497], ["O", "2i", 0.1857, 0.3141, 0.4337], ["O", "2i", 0.1926, 0.6922, 0.0577], ["O", "2i", 0.3081, 0.1913, 0.0557], ["O", "2i", 0.3147, 0.8138, 0.434], ["O", "2i", 0.3696, 0.5009, 0.7496]], "relaxed_in": "r²SCAN", "starting_structure": "a calculated one from the Materials Project"}, "values": {"sites": {"W": {"Vzz_1e21_V_per_m2": -3.93, "asymmetry": 0.5}, "Te1": {"Vzz_1e21_V_per_m2": -4.31, "asymmetry": 0.37}, "Te2": {"Vzz_1e21_V_per_m2": 4.11, "asymmetry": 0.57}, "Te3": {"Vzz_1e21_V_per_m2": -2.43, "asymmetry": 0.45}, "O1": {"Vzz_1e21_V_per_m2": 12.1, "asymmetry": 0.05, "Vzz_axis": "towards a neighbouring Te", "isotope": "17O", "quadrupole_coupling_size_MHz": 7.47, "highest_NQR_line_MHz": 2.24}, "O2": {"Vzz_1e21_V_per_m2": 16.6, "asymmetry": 0.48, "Vzz_axis": "at 19° to its shortest bond (to Te)", "isotope": "17O", "quadrupole_coupling_size_MHz": 10.3, "highest_NQR_line_MHz": 2.96}, "O3": {"Vzz_1e21_V_per_m2": 11.9, "asymmetry": 0.04, "Vzz_axis": "towards a neighbouring Te", "isotope": "17O", "quadrupole_coupling_size_MHz": 7.38, "highest_NQR_line_MHz": 2.21}, "O4": {"Vzz_1e21_V_per_m2": 11.7, "asymmetry": 0.05, "Vzz_axis": "towards a neighbouring Te", "isotope": "17O", "quadrupole_coupling_size_MHz": 7.27, "highest_NQR_line_MHz": 2.18}, "O5": {"Vzz_1e21_V_per_m2": 16.6, "asymmetry": 0.5, "Vzz_axis": "at 19° to its shortest bond (to Te)", "isotope": "17O", "quadrupole_coupling_size_MHz": 10.3, "highest_NQR_line_MHz": 2.95}, "O6": {"Vzz_1e21_V_per_m2": 16.5, "asymmetry": 0.47, "Vzz_axis": "along c", "isotope": "17O", "quadrupole_coupling_size_MHz": 10.2, "highest_NQR_line_MHz": 2.95}}}, "ground_state": {"method": "r²SCAN", "program": "dft", "energy_above_hull_meV_per_atom": 12, "magnetic_order": "none"}, "notes_on_the_results": {"notes": ["By Löwdin's projections, O2's p orbital along the axis of Vzz holds 1.42 electrons, and the two across it 1.83 each on average; O5's p orbital along the axis of Vzz holds 1.42 electrons, and the two across it 1.83 each on average; O6's p orbital along the axis of Vzz holds 1.42 electrons, and the two across it 1.83 each on average. These counts move charge from anions to cations, so they compare only between sites with like neighbours, and to about 0.03 electron. In our tests such counts followed large changes of a gradient, but not always those of about 10%."]}, "run_times": {"this_property": ["r²SCAN single point with electric field gradients (16 atoms, 200 k-points): 11 s on 16 vCPUs (AMD EPYC).", "r²SCAN single point (16 atoms, 200 k-points): 15 s on 16 vCPUs (AMD EPYC).", "Together these used 6.9 vCPU-minutes."]}}